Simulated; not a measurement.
{"formula": "Li2RhAl", "space_group": "F-43m", "property": "orbital make-up of the electronic states", "method": {"name": "r²SCAN, with Löwdin's projections of the states", "program": "our DFT code", "known_error": "In our tests on 61 crystals, our DFT code and VASP agreed within 0.05 eV on a centre and 1 point on a share nine times in ten, but another choice of orbitals often changes a share by 10 to 60% of itself, and typically moves a centre by 0.1 eV, or by 0.3 for an early metal's d and 0.7 for a metal's p."}, "notes": ["Our DFT code projects the states on free atoms' orbitals, made orthogonal by Löwdin's method, and our own script averages over energy, so counts and shares are approximate.", "A shell's centre is the mean energy of the middle 80% of its filled states, over all its element's atoms, and its marks are the means around their 10% and 90% points. Its count includes its share of the bonds, so a formally empty shell has one too.", "Energies are from the Fermi level, and states are counted down to −12 eV, or −17 for Al 3p. A shell may have gaps between its marks, so its centre is a mean and needn't be a level. Weight in a distant band can pull a mark far out, and the centre too.", "Densities of states are of both spins, and are converged to about 5%, except beside narrow peaks and in dips. Those at the Fermi level are averaged over about 0.1 eV, so beside a steep edge they take in its tail.", "The rest of the states lies in shells that aren't named, such as most elements' outer s, or in no orbital, as between the atoms. Most metals' empty p shells aren't projected on, so their neighbours' counts and shares take in part of that weight."], "values": {"filled_shells": {"Rh 4d": {"electrons_per_atom": 8.7, "centre_eV": -2.31, "lower_mark_eV": -3.4, "upper_mark_eV": -1.3}, "Al 3p": {"electrons_per_atom": 2.3, "centre_eV": -2.59, "lower_mark_eV": -4.0, "upper_mark_eV": -0.5}}, "states_at_the_fermi_level_per_eV_per_atom": 0.31, "mean_states_per_eV_per_atom_in_ranges_from_the_fermi_level": {"−1.5 to 0 eV": 0.34, "−0.3 to 0 eV": 0.33, "0 to 0.3 eV": 0.3, "0 to 1.5 eV": 0.32}, "shares_at_the_fermi_level_percent": {"Al 3p": 43, "Rh 4d": 32, "the rest": 25}, "states_at_the_fermi_level_per_eV_per_atom_of_its_element": {"Rh 4d": 0.4, "Al 3p": 0.52}}, "structure": {"cell": {"a": 5.959}, "sites": [["Li", "4a", 0, 0, 0], ["Li", "4c", 0.25, 0.25, 0.25], ["Rh", "4b", 0.5, 0.5, 0.5], ["Al", "4d", 0.75, 0.75, 0.75]], "relaxed_in": "r²SCAN", "starting_structure": "a measured one from the Crystallography Open Database"}, "ground_state": {"method": "r²SCAN", "program": "our DFT code", "energy_above_hull_meV_per_atom": 99, "magnetic_order": "none"}, "notes_on_the_results": {"notes": ["Within 1.5 eV of the Fermi level the density of states, per eV and atom and averaged over about 0.1 eV, is highest (0.50) at −1.25 eV. Within 1.5 eV of the Fermi level it is lowest (0.21) at −1.45 eV."]}, "run_times": {"this_property": ["Our DFT code, r²SCAN single point with density of states (4 atoms, 10×10×10 k-mesh, 19×19×19 k-mesh for the density of states): 11 s on 4 vCPUs (AMD EPYC)."]}}